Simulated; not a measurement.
{"formula": "Cu2BeSiS4", "space_group": "I-42m", "property": "vacancy", "of": {"defect": "Cu vacancy", "charge": 0}, "method": {"name": "r²SCAN supercell, relaxed in a fixed cell", "program": "dft", "known_error": "In 25 pure metals the vacancy's energy was 0.3 eV from the measured one on average and up to 1.1 eV off, and five vacancies other than O's in compounds with a gap were 0.2 to 1.1 eV too low; no alloy or metallic compound was checked, and of magnetic compounds only two oxides, whose O vacancies were 0.3 and 0.9 eV too high."}, "notes": ["It is in a supercell of 64 atoms that repeats every 10.0 Å.", "In the compound the chemical potential of Cu is at most its element's, and wherever it is lower, the vacancy costs less by as much.", "This functional tends to spread holes that may really be localised, with a distortion and a deep level, and no starting structure was made to localise a single one.", "Only the neutral defect was calculated, though in a crystal with a gap a charged one may cost less.", "The remaining notes are on the crystal's structure and ground state.", "r²SCAN puts Cu's and Ag's filled d levels too high, so such a compound's gap is typically 0.6 to 1.1 eV too narrow, and can close."], "caution": "Some of these results are doubtful; see the notes after them.", "values": {"formation_energy_with_its_atom_put_in_its_element_eV": 0.4, "the_same_with_no_atom_moved_eV": 0.61, "element_as": "fcc Cu (space group Fm-3m)", "change_of_net_moment_muB": null}, "structure": {"cell": {"a": 5.005, "c": 10.596}, "sites": [["Cu", "4d", 0, 0.5, 0.25], ["Be", "2a", 0, 0, 0], ["Si", "2b", 0, 0, 0.5], ["S", "8i", 0.2493, 0.2493, 0.1158]], "relaxed_in": "r²SCAN", "starting_structure": "a calculated one, made by putting other elements into a structure from the Materials Project or the Crystallography Open Database and relaxing it with the learned potential PET-OMat"}, "ground_state": {"method": "r²SCAN", "program": "dft", "energy_above_hull_meV_per_atom": 35, "magnetic_order": "none"}, "notes_on_the_results": {"notes": ["Relaxing moves the nearest atoms: 4 S by 0.08 Å inwards.", "It has no moment in this cell, where both spins share an odd number of electrons equally, though a lone vacancy would have at least one unpaired. The crystal's gap in r²SCAN is 1.85 eV, and the vacancy leaves 1.0 holes in the valence band or near it. Electrons or holes crowd the band of so small a cell, and an estimate of that, 0.09 eV, has been taken off the energy.", "A learned potential (PET-OMat) gave DFT its first guess, and found no other low minimum by pushing the atoms around this vacancy.", "The remaining notes are on the crystal's structure and ground state.", "The crystal lies 35 meV per atom above another structure of this formula, one from our own calculations in space group I-4."]}, "run_times": {"this_property": ["The learned potential PET-OMat, relaxations of a supercell with a vacancy (63 atoms, 1 defect position): 33 s on 16 vCPUs (AMD EPYC).", "r²SCAN relaxation in a fixed cell, 2 runs (9 k-points, 4 steps): 24 s (63 atoms) and 32 s (64 atoms) on 16 vCPUs (Intel Xeon).", "r²SCAN single point, 3 runs (63 atoms): from 20 s (16 k-points) to 35 s (9 k-points, spin-polarised) on 16 vCPUs (Intel Xeon), summing to 84 s.", "r²SCAN single point, 3 runs: from 7 s (8 atoms, 128 k-points) to 48 s (63 atoms, 9 k-points) on 4 vCPUs (Intel Xeon), summing to 63 s.", "Together these used 50 vCPU-minutes.", "Its runs, timed or not, include those on the perfect crystal, but not any shared ones behind its element's energy."]}}